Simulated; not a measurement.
{"material": "amorphous Al₀.₆Ta₀.₄O₁.₁₆N₀.₅ on Si", "family": "amorphous insulators on silicon, germanium and other cubic channels", "design": {"channel": "Si", "host": "Al", "guest": "Ta", "share": 0.4, "nitrogen": 0.3}, "what": "one cell of amorphous Al₀.₆Ta₀.₄O₁.₁₆N₀.₅", "formula": "Al26Ta17N21O50", "method": "Quenched from the melt with the learned potential PET-MAD, which also gave the vibrations, and relaxed with its cell in r²SCAN (our DFT code). The gap with vibrations is from one snapshot, so its difference from the gap at rest is noisy. A gap is at Γ. It passes over one filled level for every 20 anions, and up to as many empty ones that are spread over fewer than ten atoms. The optical permittivity is from r²SCAN in VASP.", "check_against_measurements": {"summary": "This method failed its check, against internal photoemission from one group on 12 channels and photoemission from seven groups on silicon. Between channels, a change in the insulator's conduction edge over the channel's valence edge was 0.68 eV off (root mean square), where 0.5 was allowed and predicting no change gives 0.70. A change of insulator was 0.69 eV off for electrons, against 0.64, and 0.87 for holes, against 0.92. Without silica, both were about twice as far off as predicting no change. Against internal photoemission, the conduction edges of insulators other than silica lay 0.5 eV too low on silicon, on average, and 0.5 eV too high on germanium. Barriers for holes were 0.7 eV too high on average, and Al₂O₃'s and HfO₂'s on silicon 0.9 to 2.3 eV too high. Nine of the alloy channels weren't compared, SiGe among them. The channel's gap, which the barrier for electrons subtracts, is unchecked, as are the density, the permittivity and the bonds.", "properties": {}}, "caveats": ["By our own rule, a cell is partly crystallised if its cations' strongest Bragg peak is over half a perfect crystal's. Glassy ones have 0.15 to 0.4 of it, and some lie between.", "The hybrid's gaps of these glasses can miss those of real films by about 2 eV either way. Silica's is 9.9 eV against a measured 8.9 (Afanas'ev and Stesmans, 2000)."], "quench_ps": 14.1, "partly_crystallised": false, "density_g_cm3": 5.236, "optical_permittivity_zz": 3.747, "gap_ev": {"r2scan": 3.326, "hse06": 4.071, "dielectric_dependent_pbe0": 4.969, "dielectric_dependent_pbe0_with_vibrations": 4.874}, "cations": {"Al": {"anions_around": 4.154, "median_bond_angstrom": 1.819}, "Ta": {"anions_around": 5.353, "median_bond_angstrom": 1.967}}, "largest_force_left_ev_angstrom": 0.049, "structure_from_learned_potential": {"lattice_angstrom": [[11.579, 0.0, 0.0], [0.0, 11.579, 0.0], [0.0, 0.0, 11.579]], "sites_fractional": [["O", 0.2851, 0.6948, 0.2386], ["O", 0.6283, 0.5364, 0.8889], ["O", 0.2692, 0.6391, 0.6419], ["Al", 0.3625, 0.1605, 0.3878], ["N", 0.0355, 0.9503, 0.8125], ["Ta", 0.2656, 0.2089, 0.9457], ["Al", 0.1083, 0.2025, 0.22], ["O", 0.8825, 0.4747, 0.2748], ["Ta", 0.7525, 0.0013, 0.2273], ["Ta", 0.7652, 0.1812, 0.9705], ["O", 0.7706, 0.3058, 0.8689], ["O", 0.0245, 0.8931, 0.0383], ["N", 0.1924, 0.5465, 0.0332], ["N", 0.3317, 0.4477, 0.4798], ["O", 0.8705, 0.3288, 0.4999], ["Ta", 0.4946, 0.4188, 0.4007], ["Al", 0.608, 0.2202, 0.2912], ["Ta", 0.2782, 0.938, 0.5047], ["O", 0.9878, 0.1983, 0.7041], ["Ta", 0.3722, 0.1334, 0.6826], ["O", 0.1854, 0.29, 0.1016], ["Al", 0.94, 0.628, 0.2691], ["Al", 0.754, 0.4523, 0.8475], ["Al", 0.032, 0.925, 0.1872], ["O", 0.5471, 0.0905, 0.2067], ["N", 0.4399, 0.957, 0.0091], ["O", 0.5375, 0.1175, 0.6671], ["O", 0.7128, 0.4688, 0.7001], ["Al", 0.6901, 0.0828, 0.704], ["O", 0.9879, 0.4415, 0.7496], ["N", 0.5769, 0.3594, 0.5272], ["O", 0.0788, 0.3981, 0.4503], ["Al", 0.8997, 0.3605, 0.1601], ["O", 0.8543, 0.5592, 0.8889], ["N", 0.2865, 0.9896, 0.677], ["O", 0.481, 0.553, 0.0952], ["Ta", 0.2196, 0.329, 0.4709], ["N", 0.0438, 0.6776, 0.8826], ["Al", 0.3708, 0.7095, 0.5518], ["N", 0.2288, 0.2289, 0.323], ["O", 0.977, 0.4422, 0.0508], ["Al", 0.5276, 0.0045, 0.339], ["N", 0.5851, 0.9072, 0.827], ["O", 0.8317, 0.812, 0.895], ["O", 0.7469, 0.1498, 0.2778], ["Ta", 0.8127, 0.6731, 0.5272], ["Al", 0.9841, 0.83, 0.9011], ["Al", 0.736, 0.3844, 0.5673], ["Al", 0.0768, 0.3274, 0.7461], ["N", 0.3793, 0.0026, 0.3874], ["O", 0.5033, 0.7059, 0.7822], ["O", 0.7076, 0.5689, 0.1377], ["Ta", 0.5928, 0.8382, 0.669], ["O", 0.0911, 0.066, 0.1501], ["Al", 0.9502, 0.5919, 0.006], ["Al", 0.4942, 0.0979, 0.0634], ["O", 0.9403, 0.6731, 0.127], ["N", 0.981, 0.2744, 0.257], ["O", 0.1961, 0.3641, 0.6487], ["O", 0.7929, 0.2795, 0.092], ["O", 0.3171, 0.4454, 0.2194], ["O", 0.8143, 0.6729, 0.351], ["O", 0.5958, 0.7564, 0.0035], ["O", 0.0963, 0.8574, 0.3033], ["Al", 0.5983, 0.2047, 0.549], ["Al", 0.0637, 0.0396, 0.9969], ["O", 0.2444, 0.5211, 0.8115], ["O", 0.3798, 0.2053, 0.0774], ["O", 0.9472, 0.1317, 0.9521], ["N", 0.7367, 0.2106, 0.6243], ["O", 0.7891, 0.0664, 0.8183], ["Ta", 0.3201, 0.4884, 0.6542], ["O", 0.3522, 0.6986, 0.9959], ["Al", 0.1206, 0.4045, 0.02], ["O", 0.9178, 0.6376, 0.6402], ["Ta", 0.7011, 0.5291, 0.2975], ["N", 0.3529, 0.2281, 0.813], ["O", 0.4698, 0.5932, 0.5806], ["Ta", 0.5713, 0.5722, 0.7171], ["O", 0.4549, 0.8371, 0.5814], ["O", 0.551, 0.5721, 0.3541], ["O", 0.644, 0.9131, 0.3129], ["Ta", 0.4389, 0.8295, 0.9203], ["N", 0.45, 0.2768, 0.3116], ["Ta", 0.2145, 0.6474, 0.8999], ["O", 0.2707, 0.8204, 0.8498], ["N", 0.7436, 0.9953, 0.0576], ["Al", 0.6061, 0.599, 0.0298], ["N", 0.6542, 0.3758, 0.2995], ["Al", 0.3275, 0.2951, 0.203], ["O", 0.4555, 0.4559, 0.7426], ["O", 0.9155, 0.0711, 0.504], ["O", 0.7597, 0.5191, 0.4827], ["O", 0.0655, 0.6314, 0.3455], ["O", 0.5773, 0.1266, 0.4229], ["Al", 0.9595, 0.5828, 0.7738], ["Al", 0.9463, 0.0809, 0.8035], ["Ta", 0.974, 0.9423, 0.4298], ["Al", 0.1762, 0.7305, 0.3402], ["O", 0.1278, 0.9899, 0.4774], ["Al", 0.196, 0.9521, 0.8047], ["N", 0.2652, 0.7814, 0.4628], ["N", 0.6775, 0.7011, 0.6263], ["Ta", 0.6982, 0.8787, 0.9486], ["O", 0.6903, 0.9538, 0.6198], ["O", 0.1361, 0.316, 0.8917], ["O", 0.6048, 0.1642, 0.9793], ["Ta", 0.3274, 0.582, 0.1358], ["Al", 0.952, 0.3677, 0.3769], ["O", 0.8979, 0.8213, 0.5011], ["N", 0.9037, 0.9568, 0.2767], ["Al", 0.8853, 0.1986, 0.579], ["N", 0.2057, 0.0621, 0.927], ["N", 0.3263, 0.2005, 0.5405]]}, "structure_after_r2scan": {"lattice_angstrom": [[11.665, -0.177, 0.019], [-0.177, 11.504, -0.19], [0.019, -0.19, 11.519]], "sites_fractional": [["O", 0.2842, 0.6998, 0.2398], ["O", 0.627, 0.5393, 0.8889], ["O", 0.2671, 0.6395, 0.6468], ["Al", 0.3635, 0.1571, 0.3865], ["N", 0.0354, 0.9494, 0.8102], ["Ta", 0.2641, 0.2102, 0.9481], ["Al", 0.1077, 0.2028, 0.2205], ["O", 0.8828, 0.4755, 0.2761], ["Ta", 0.7529, 0.0012, 0.2278], ["Ta", 0.7651, 0.1801, 0.9687], ["O", 0.7664, 0.306, 0.8701], ["O", 0.0196, 0.8909, 0.0342], ["N", 0.1949, 0.5471, 0.0333], ["N", 0.3326, 0.4384, 0.4807], ["O", 0.8743, 0.3338, 0.5011], ["Ta", 0.4964, 0.4208, 0.4055], ["Al", 0.6066, 0.2191, 0.2923], ["Ta", 0.2775, 0.9391, 0.5047], ["O", 0.9865, 0.1969, 0.7037], ["Ta", 0.3744, 0.1349, 0.6836], ["O", 0.1856, 0.2904, 0.1033], ["Al", 0.9402, 0.6298, 0.2715], ["Al", 0.748, 0.4521, 0.8498], ["Al", 0.0273, 0.9219, 0.1844], ["O", 0.5456, 0.0904, 0.2051], ["N", 0.4385, 0.9586, 0.0089], ["O", 0.5383, 0.1192, 0.6692], ["O", 0.7144, 0.4695, 0.7013], ["Al", 0.69, 0.0846, 0.6994], ["O", 0.9922, 0.4401, 0.746], ["N", 0.5786, 0.3615, 0.529], ["O", 0.0846, 0.3977, 0.4521], ["Al", 0.9035, 0.3604, 0.1612], ["O", 0.8555, 0.5547, 0.8917], ["N", 0.2888, 0.9883, 0.6789], ["O", 0.4844, 0.5655, 0.0984], ["Ta", 0.2175, 0.3209, 0.4748], ["N", 0.0446, 0.6754, 0.8842], ["Al", 0.3656, 0.7084, 0.5535], ["N", 0.2304, 0.2238, 0.3227], ["O", 0.9791, 0.4419, 0.0517], ["Al", 0.5242, 0.001, 0.3336], ["N", 0.5832, 0.9092, 0.8248], ["O", 0.8295, 0.8108, 0.8874], ["O", 0.746, 0.1495, 0.2835], ["Ta", 0.8147, 0.675, 0.5301], ["Al", 0.9817, 0.8268, 0.8953], ["Al", 0.7394, 0.3855, 0.5659], ["Al", 0.0776, 0.3259, 0.7492], ["N", 0.3773, 0.9981, 0.3832], ["O", 0.5063, 0.7035, 0.7814], ["O", 0.71, 0.5699, 0.1356], ["Ta", 0.591, 0.8367, 0.6658], ["O", 0.0858, 0.0649, 0.1496], ["Al", 0.9535, 0.5905, 0.0074], ["Al", 0.4927, 0.1017, 0.0628], ["O", 0.9451, 0.6748, 0.1304], ["N", 0.9842, 0.2781, 0.2565], ["O", 0.1965, 0.3565, 0.6514], ["O", 0.795, 0.2773, 0.0942], ["O", 0.321, 0.4477, 0.215], ["O", 0.8165, 0.6757, 0.3529], ["O", 0.601, 0.7622, 0.0035], ["O", 0.0939, 0.8584, 0.3002], ["Al", 0.5959, 0.2063, 0.5505], ["Al", 0.0597, 0.0384, 0.9945], ["O", 0.2433, 0.5157, 0.8119], ["O", 0.3808, 0.2076, 0.0783], ["O", 0.9468, 0.1313, 0.95], ["N", 0.7364, 0.213, 0.6202], ["O", 0.7883, 0.0639, 0.8131], ["Ta", 0.3192, 0.4889, 0.6566], ["O", 0.3534, 0.6982, 0.9939], ["Al", 0.121, 0.4031, 0.0241], ["O", 0.9156, 0.6394, 0.6446], ["Ta", 0.7026, 0.5289, 0.2951], ["N", 0.3524, 0.2315, 0.816], ["O", 0.4629, 0.5905, 0.5804], ["Ta", 0.5728, 0.5695, 0.7153], ["O", 0.4529, 0.8362, 0.5814], ["O", 0.5572, 0.5727, 0.358], ["O", 0.6398, 0.9117, 0.3054], ["Ta", 0.4366, 0.8311, 0.9174], ["N", 0.4503, 0.2771, 0.3139], ["Ta", 0.2142, 0.6462, 0.9002], ["O", 0.2702, 0.8204, 0.8507], ["N", 0.7481, 0.999, 0.0563], ["Al", 0.6094, 0.6065, 0.031], ["N", 0.6543, 0.3747, 0.2971], ["Al", 0.3293, 0.2958, 0.2067], ["O", 0.4537, 0.4546, 0.7405], ["O", 0.9186, 0.0769, 0.4988], ["O", 0.7619, 0.5191, 0.4813], ["O", 0.0636, 0.6307, 0.3495], ["O", 0.5714, 0.127, 0.4222], ["Al", 0.9579, 0.5792, 0.7736], ["Al", 0.9459, 0.0779, 0.8002], ["Ta", 0.9751, 0.9439, 0.4292], ["Al", 0.173, 0.7336, 0.3397], ["O", 0.129, 0.9908, 0.4811], ["Al", 0.1961, 0.9508, 0.8048], ["N", 0.2607, 0.7797, 0.4666], ["N", 0.6764, 0.6987, 0.6248], ["Ta", 0.7001, 0.8824, 0.9421], ["O", 0.6871, 0.9534, 0.6138], ["O", 0.1354, 0.3134, 0.8935], ["O", 0.6056, 0.1614, 0.9784], ["Ta", 0.3306, 0.5862, 0.1364], ["Al", 0.9564, 0.3734, 0.3784], ["O", 0.9007, 0.8261, 0.5081], ["N", 0.901, 0.9521, 0.2767], ["Al", 0.8854, 0.2035, 0.5781], ["N", 0.2041, 0.0616, 0.9286], ["N", 0.3254, 0.193, 0.541]]}, "run_times": ["r²SCAN and HSE06 on the channel's crystal in our DFT code (8 atoms): 26 s on 16 vCPUs (Intel Xeon).", "melt, quench and vibrations of the glass with PET-MAD, 6 runs (114 atoms): 4,423 to 4,719 s each on 4 vCPUs (AMD EPYC).", "r²SCAN relaxation of the glass in our DFT code, 6 runs (114 atoms): 211 to 469 s each on 16 vCPUs (AMD EPYC, Intel Xeon).", "levels of the glass in our DFT code, once with HSE06 and twice with dielectric-dependent PBE0, 6 runs (114 atoms): 229 to 441 s each on 16 vCPUs (AMD EPYC, Intel Xeon).", "melt and quench of the insulator on the channel with PET-MAD, 10 runs (229 atoms): 650 to 1,356 s each on 16 vCPUs (AMD EPYC, Intel Xeon).", "r²SCAN relaxation of the stack in our DFT code, 10 runs (229 atoms): 103 to 203 s each on 16 vCPUs (AMD EPYC, Intel Xeon)."]}